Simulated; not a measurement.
{"formula": "Cs2PuI6", "space_group": "Fm-3m", "property": "Bader charges", "method": {"name": "r²SCAN+U (U = 1 eV on Pu), with Bader's analysis of the density", "program": "our DFT code", "known_error": "In our tests on over 100 crystals, our DFT code's and VASP's mean charges of an element differed by 0.01 e in the median, and by about 0.3 e at most, in perchlorates, where our DFT code's match a calculation with all the electrons."}, "notes": ["A Bader charge is not an oxidation state: in a salt it's usually smaller, and in an alloy it also counts how the atoms share the space.", "Our own script averages the atoms' charges, and gives any maximum of the density on a bond between two like atoms of a non-metal or metalloid to those atoms.", "The values leave out spin–orbit coupling.", "The remaining notes are on the crystal's structure and ground state.", "An order of f orbitals can distort a crystal far more here than it really does.", "r²SCAN+U can choose the wrong magnetic order, or give one to a crystal that really has none."], "caution": "The crystal's structure or ground state is in some doubt; see the notes after the results.", "values": {"mean_charges_e": {"Cs": 0.87, "Pu": 1.86, "I": -0.6}, "mean_basin_volumes_Å3": {"Cs": 43.7, "Pu": 20.8, "I": 53.8}}, "structure": {"cell": {"a": 12.019}, "sites": [["Cs", "8c", 0.25, 0.25, 0.25], ["Pu", "4a", 0, 0, 0], ["I", "24e", 0.2496, 0, 0]], "relaxed_in": "r²SCAN+U (U = 1 eV on Pu)", "starting_structure": "a calculated one from the Alexandria database"}, "ground_state": {"method": "r²SCAN+U", "program": "our DFT code", "energy_above_hull_meV_per_atom": 11, "magnetic_order": "antiferromagnetic"}, "notes_on_the_results": {"notes": ["The remaining notes are on the crystal's structure and ground state.", "The ground state's moments on plutonium are the spins alone, without the orbital moments that spin–orbit coupling brings. The real moments on plutonium, and their order, may be quite different, or they may vanish.", "An order of the f orbitals strains the crystal by up to 1.5% and shifts atoms by up to 0.02 Å, which is averaged out in the structure that is given.", "The ground state's band edges weren't searched for again with spin–orbit coupling, so its gap with that may be too wide."]}, "run_times": {"this_property": ["Our DFT code, r²SCAN+U single point with Bader charges (18 atoms, 64 k-points, spin-polarised): 44 s on 16 vCPUs (AMD EPYC)."]}}